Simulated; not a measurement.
{"formula": "Tl4La3NpS8", "space_group": "R-3m", "property": "band gap", "method": {"name": "HSE06, without phonons or spin–orbit coupling", "program": "dft", "known_error": "We have no test on such magnets, and in our tests on four magnetic dioxides of actinides HSE06 missed the measured gap by 0.3 eV on average."}, "notes": ["Spin–orbit coupling, which is left out, splits a partly filled f shell, and may change this gap markedly.", "The remaining notes are on the crystal's structure and ground state.", "A partly filled 5f shell has several states in r²SCAN, and a calculation can end in one that is up to 0.1 eV per atom above the lowest, with another gap and another ranking of the magnetic orders.", "The ground state's moments on neptunium are the spins alone, without the orbital moments that spin–orbit coupling brings. The real moments on neptunium, and their order, may be quite different, or they may vanish.", "r²SCAN puts the filled 5f levels of neptunium too high and the empty ones too low, so the real gap may be much wider than r²SCAN's.", "r²SCAN+rVV10 can choose the wrong magnetic order, or give one to a crystal that really has none."], "caution": "The crystal's structure or ground state is in some doubt; see the notes after the results.", "values": {"band_gap_eV": 2.42, "gap_type": null, "least_direct_gap_eV": null, "band_gap_with_spin_orbit_eV": null}, "structure": {"cell": {"a": 8.442, "c": 22.092}, "sites": [["Tl", "3a", 0, 0, 0], ["Tl", "9e", 0.5, 0, 0], ["La", "9d", 0.5, 0, 0.5], ["Np", "3b", 0, 0, 0.5], ["S", "6c", 0, 0, 0.2364], ["S", "18h", 0.1634, 0.8366, 0.5687]], "relaxed_in": "r²SCAN+rVV10", "starting_structure": "a calculated one from the Alexandria database"}, "ground_state": {"method": "r²SCAN+rVV10", "program": "dft", "energy_above_hull_meV_per_atom": 13, "band_gap_eV": 1.53, "band_gap_with_spin_orbit_eV": 1.26, "magnetic_order": "antiferromagnetic"}, "notes_on_the_results": {"notes": ["Whether the gap is direct is left open, since the calculated cell, of 32 atoms, is nearly 8 copies of a smaller one, whose bands it folds together.", "HSE06 with spin–orbit coupling isn't set up here for magnets. The change that the coupling makes in r²SCAN+rVV10 would leave a gap of 2.16 eV, but what it does to this partly filled shell there needn't hold in HSE06.", "The remaining notes are on the crystal's structure and ground state.", "The spins lie 8.4 Å or more apart and hardly couple, so they would be paramagnetic at all but the lowest temperatures.", "The ground state's band edges weren't searched for again with spin–orbit coupling, so its gap with that may be too wide."]}, "run_times": {"this_property": ["HSE06 single point with band energies, 2 runs (32 atoms, 15 k-points, bands at 5 k-points, spin-polarised): 25 to 35 min each on 32 vCPUs (Intel Xeon).", "PBEsol+U single point, 2 runs (32 atoms, 3 k-points, spin-polarised): 27 to 45 s each on 4 vCPUs (Intel Xeon).", "PBEsol+U search for the lowest filling of the orbitals (32 atoms, 3 k-points, spin-polarised, light settings): 2.8 min on 4 vCPUs (Intel Xeon).", "Together these used 32 vCPU-hours."]}}